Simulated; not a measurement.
{"material": "amorphous P₁₃Te₇₆Se₁₁", "nominal_atomic_percent": {"P": 13.0, "Se": 11.0, "Te": 76.0}, "how_its_cells_were_made": "A learned potential (a NEP) cooled 6 melts of about 100 atoms (starting temperature 1200 K) at 0.7 to 2.1 K/ps, under 0.3 GPa, and another, PET-MAD, annealed them. VASP, in r²SCAN+rVV10 without spin, then relaxed each glass's atoms and volume at 0 K. The melts were cooled under a load, which was chosen to bring six trial glasses near their measured densities. So fast a quench leaves more disorder than a real glass has, and the composition may really crystallise or unmix.", "cell": "Number 4 of 6. One cell's values scatter about the glass's.", "atoms_in_the_cell": {"P": 14, "Se": 11, "Te": 78}, "structure": {"method": "A learned potential's quench, last relaxed in r²SCAN+rVV10 by our DFT code.", "cubic_cell_side_angstrom": 15.188, "positions_angstrom": {"P": [[0.93, 13.42, 9.7], [11.15, 14.01, 4.73], [4.6, 6.63, 9.08], [6.23, 3.29, 10.0], [6.05, 6.75, 10.77], [4.44, 3.72, 11.32], [3.33, 4.98, 9.89], [0.46, 13.52, 7.52], [5.86, 5.62, 7.55], [5.09, 5.55, 12.39], [9.46, 4.38, 5.58], [5.16, 3.56, 8.01], [7.5, 5.14, 10.27], [12.35, 12.13, 4.6]], "Se": [[5.78, 2.0, 6.58], [14.81, 2.24, 6.89], [7.67, 5.29, 4.52], [1.91, 15.05, 6.59], [11.22, 4.59, 4.27], [0.61, 3.31, 12.45], [2.69, 11.98, 9.89], [9.79, 5.81, 7.34], [14.55, 12.64, 4.48], [13.41, 2.34, 3.6], [1.72, 0.35, 10.03]], "Te": [[6.9, 0.6, 12.94], [8.09, 8.82, 13.66], [2.44, 3.43, 8.13], [14.73, 3.89, 8.83], [5.25, 0.18, 8.96], [6.52, 10.45, 10.32], [10.65, 9.95, 7.25], [13.49, 10.38, 14.45], [12.21, 1.34, 10.55], [7.47, 4.79, 12.82], [9.72, 1.74, 14.44], [7.55, 7.04, 0.59], [1.8, 6.47, 6.6], [8.49, 12.63, 0.3], [2.26, 8.69, 9.92], [10.21, 3.57, 1.44], [6.51, 8.56, 2.6], [0.0, 12.71, 14.19], [5.43, 0.53, 0.33], [8.97, 8.46, 5.5], [12.53, 6.82, 10.3], [14.26, 5.92, 3.75], [7.63, 13.8, 7.65], [10.66, 14.54, 2.33], [14.2, 10.6, 8.96], [12.99, 3.42, 1.28], [6.36, 11.84, 3.02], [6.57, 11.06, 14.15], [13.92, 9.34, 6.47], [4.4, 9.68, 6.8], [2.9, 10.1, 13.93], [13.54, 4.68, 12.78], [12.33, 7.53, 0.07], [4.61, 12.28, 8.06], [6.43, 3.55, 0.91], [12.23, 12.56, 8.77], [14.02, 6.41, 7.58], [1.38, 9.02, 5.49], [3.79, 12.26, 2.26], [6.08, 3.13, 3.76], [14.89, 6.61, 14.5], [0.68, 2.05, 14.72], [10.22, 2.85, 11.91], [10.38, 13.31, 13.55], [9.14, 12.58, 5.31], [2.04, 3.37, 4.12], [5.16, 14.15, 11.54], [4.41, 0.64, 3.21], [10.35, 8.57, 9.61], [10.98, 3.94, 8.73], [3.4, 13.17, 5.68], [3.89, 7.14, 14.8], [13.61, 15.0, 7.8], [4.53, 6.33, 5.56], [6.73, 14.53, 4.28], [0.93, 9.91, 12.02], [10.65, 7.67, 3.46], [1.38, 5.28, 2.31], [13.69, 14.27, 12.48], [3.93, 13.29, 14.88], [0.48, 1.22, 3.02], [10.09, 9.89, 1.82], [0.82, 9.17, 1.01], [10.2, 15.18, 9.14], [3.89, 4.33, 0.27], [11.02, 6.62, 12.86], [1.59, 6.23, 11.15], [12.38, 11.46, 2.1], [8.66, 1.18, 3.05], [6.84, 8.91, 8.05], [15.07, 13.54, 2.08], [8.41, 12.48, 10.0], [13.83, 8.48, 2.78], [2.61, 0.1, 12.37], [3.66, 8.26, 2.12], [11.41, 10.94, 12.62], [9.65, 2.07, 7.05], [13.28, 1.06, 14.56]]}}, "density": {"method": "The volume that VASP's r²SCAN+rVV10 gave after the learned potential's quench.", "known_error": "It was about 4% under the measured density in 32 chalcogenide glasses and films.", "g_per_cm3": 5.34}, "thermal_conductivity": {"method": "Calculated by the harmonic theory of Allen and Feldman, in r²SCAN+rVV10 without spin, by our plane-wave PAW DFT code. That relaxed the cell's atoms again at its volume, to 0.003 eV/Å, and found its force constants by perturbation theory, at 300 eV and Γ. They were interpolated to 4×4×4 wavevectors. The long-ranged forces of the Born charges are left out in this cell, where the filled and empty levels at that k-point, which may be a defect's, lie within 0.5 eV, and the levels there are smeared by 0.05 eV. A mode's diffusivity sums its couplings to the others by the heat flux, and we gave that sum's delta function a Gaussian's standard deviation of 0.27 meV, which is four spacings of the lower half of the modes. The modes have Bose–Einstein statistics, and the structure is frozen at every temperature. Anharmonicity, the long free paths of sound waves, any electrons' heat and a film's interfaces are left out.", "known_error": "It usually reads low, and it failed its check on changes. For about 35 chalcogenide glasses and films at room temperature, it gave a median of about 0.75 of the measured value, and 0.6 to 1.15 for eight in ten. Most bulk selenides read about 0.7, as did Ge₂Sb₂Te₅, the best-measured film, while one laboratory's films and two Te-rich glasses mostly read high. It followed the changes among bulk Ge–Ga–Se glasses, but among like tellurides it did worse than assuming none. Other temperatures are unchecked, and many such glasses soften or crystallise below 600 K.", "cautions": ["Some of these results are doubtful; see the notes after them."], "at_300_k_w_per_m_k": 0.13, "along_x_y_and_z_at_300_k_w_per_m_k": [0.125, 0.142, 0.123], "by_temperature_w_per_m_k": {"100 K": 0.124, "150 K": 0.128, "200 K": 0.129, "250 K": 0.13, "300 K": 0.13, "400 K": 0.13, "500 K": 0.131, "600 K": 0.131}, "notes_on_the_results": {"cautions": ["In this cell, some interpolated modes away from Γ are imaginary, and are left out.", "It had an imaginary mode of 3.7 cm⁻¹ at Γ, and was pushed along that and relaxed again."]}}, "notes_on_the_results": {"remarks": ["1 of the 6 melts showed Bragg peaks at first, and ended amorphous only when cooled again, faster."]}, "run_times": ["r²SCAN+rVV10 relaxation, perturbation theory and Allen–Feldman sums in our DFT code (103 atoms): 5,901 s on 16 vCPUs (AMD EPYC)."]}